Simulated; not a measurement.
{"formula": "Nb5Pd4P4", "space_group": "I4/m", "property": "phonon-limited electrical resistivity", "method": {"name": "Harmonic phonons and their coupling to the electrons by linear response in r²SCAN, without spin–orbit coupling, and then the Boltzmann equation, whose result our own script scales to the converged plasma energy", "program": "dft", "known_error": "In our tests it gave 0.35 to 1.6 times the measured resistivities of 37 compounds, and typically 0.85 times."}, "notes": ["The mesh of phonons stands for a supercell 18 Å wide. The electrons' smearing of 0.4 eV, with which the phonons were calculated, can hide a weak charge-density wave. For the sums over the Fermi surface, the phonons and their coupling were interpolated onto a much denser mesh.", "The resistivity that is given without an axis is the inverse of the conductivity's mean over directions, the mean free path is a mean too, and the plasma energy a root mean square.", "In our tests on 20 superconductors, λ in r²SCAN was typically 1.5 times the value inferred from experiment."], "caution": "Some of these results are doubtful; see the notes after them.", "values": {"resistivity_300K_microohm_cm": 70, "resistivity_by_axis_300K_microohm_cm": {"a": 71, "c": 67}, "resistivity_rise_300K_percent_per_K": 0.37, "resistivity_77K_microohm_cm": 10, "resistivity_of_8nm_wire_along_best_of_three_axes_300K_microohm_cm": 96, "current_weighted_mean_free_path_300K_nm": 3.7, "drude_lifetime_300K_fs": 10, "electronic_thermal_conductivity_by_wiedemann_franz_300K_W_per_m_K": 10, "plasma_energy_eV": 2.6, "plasma_energy_by_axis_eV": {"a": 2.6, "c": 2.7}, "root_mean_square_fermi_speed_1e6_m_per_s": 0.31, "states_of_both_spins_at_fermi_level_per_eV_per_atom": 0.41, "electron_phonon_coupling_lambda": 0.43, "transport_electron_phonon_coupling": 0.43, "phonon_energy_below_which_half_of_the_transport_coupling_lies_meV": 17, "phonon_energy_below_which_half_of_the_resistivity_at_77K_lies_meV": 14}, "structure": {"cell": {"a": 10.383, "c": 3.623}, "sites": [["Nb", "2a", 0, 0, 0], ["Nb", "8h", 0.3125, 0.3778, 0], ["Pd", "8h", 0.1155, 0.5955, 0], ["P", "8h", 0.0594, 0.2437, 0]], "relaxed_in": "r²SCAN", "starting_structure": "a measured one from the Crystallography Open Database"}, "ground_state": {"method": "r²SCAN", "program": "dft", "energy_above_hull_meV_per_atom": 18, "magnetic_order": "none"}, "notes_on_the_results": {"notes": ["In μΩ cm, the resistivity is 1207 times the transport coupling, λ_tr, over the square of the plasma energy in eV, times 0.94 for how fully 300 K excites the phonons, and times 1.01 for the rest: the current favours the states that scatter least, and the bands change within kT of the Fermi level. The rise with temperature and the value at 77 K are by Ziman's formula, which at 77 K lay 10 to 80% above the full Boltzmann equation in our tests.", "The wire is a square one along c, the best of three directions at right angles, whose walls scatter every electron diffusely. Wires in other directions may differ: in our two tests on cubic metals, they gave up to 7% more in NiAl, and about twice as much in ReO₃.", "The mean free path isn't scaled to the converged plasma energy, and its convergence with the mesh for the Fermi surface wasn't checked. With an eighth of the points on the mesh for the Fermi surface, the resistivity comes out within 1%, and the wire's differs by 1%. The full mesh's density of states is within 3% of the converged one. The phonons' own mesh wasn't refined."]}, "run_times": {"this_property": ["r²SCAN single point (13 atoms, 81 k-points): 7 s on 4 vCPUs (AMD EPYC).", "r²SCAN single point (13 atoms, 648 k-points): 8 s on 16 vCPUs (Intel Xeon).", "r²SCAN relaxation (13 atoms, 180 k-points, 3 steps): 13 s on 16 vCPUs (Intel Xeon).", "r²SCAN DFPT electron–phonon coupling with its ground state, Boltzmann resistivity and Eliashberg equations (13 atoms, 192 k-points, 24-point q-mesh, 3,000-point fine k- and q-mesh): 27 min on 60 vCPUs (AMD EPYC).", "Together these used 27 vCPU-hours."]}}